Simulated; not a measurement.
{"property": "migration barrier of a dopant or an impurity", "host": "TiO2", "host_structure": "anatase", "guest": "In", "defect": "interstitial In", "charge": 3, "unpaired_electrons": 0, "choice_of_charge": "A rough first look in r²SCAN tried the charges +3 and +1, and set aside +1, for which it had no lowest form that held its carriers. This one was taken as the only one left. It needn't be the stable one at a given Fermi level.", "definition": "The highest point of the lowest path that was found on which the guest can travel without end in at least one direction, counted from the defect's lowest form (a form is a relaxed local minimum), at a fixed charge and spin. As for diffusion in equilibrium, the path needn't pass through that form, though a guest that starts there has to get out of it first. The guest may take a host atom's site while that atom stays beside it (within 3.3 Å for the lowest form, unless the path has a lower one, and about 4.7 Å on the way, or 0.3 Å more in the larger cell). It leaves out the energy to form the defect, and any trapping at others.", "method": "Plane-wave PAW DFT in our DFT code, on the host's r²SCAN lattice, with the supercell fixed and all atoms free. Forms were relaxed from many starts and joined by climbing-image elastic bands, in r²SCAN at 420 eV, in 96 sites with one mean-value k-point. The search then went on from its low forms and hops in 216 sites with one mean-value k-point. In all it took 104 relaxations and 95 bands in r²SCAN. r²SCAN's barrier is from single points on the deciding structures, at 520 eV with 2×2×2 k-points. HSE06's adds to each of those the change from r²SCAN to HSE06 in the 96-site cell, where both relaxed the forms and the bands. HSE06 had no search of its own. The barrier has no spin polarisation. Single points at 420 eV, with the searches' k-points, then tested the lowest form and the highest saddle against r²SCAN's triplet and, if that lay under 2.5 eV above, against a start with opposite spins. Warnings about magnetism can come from those. A charged cell has a uniform background, and no correction, which would nearly cancel in a barrier. There is no zero-point, thermal, spin–orbit or added dispersion term.", "known_errors": "Against measured barriers of interstitials, r²SCAN missed 13 in covalent semiconductors, mostly silicon, by 0.11 eV on average (at worst 0.75 too low); 5 of H, Li and He in TiO₂, SnO₂ and In₂O₃ by 0.42 eV on average (at worst 1.15 too low); and 10 loosely measured ones, most in nitrides, by 0.43 eV on average (at worst 1.15 too low). HSE06 did about as well. None was of a halogen or in HfO₂, ZrO₂ or Al₂O₃, and a measured barrier can include trapping or be along a harder direction. The search can miss a lower form or path. A second one, with other random starts and twice the effort, moved 3 of 97 barriers by over 0.1 eV. VASP, on the same structures, came within 0.02 eV of 18 r²SCAN barriers of closed-shell defects in hosts with a gap, on average, and 0.11 at worst.", "migration_barrier_eV": {"r2SCAN": 0.9, "HSE06": 1.04}, "r2SCAN_barrier_is_for_travel": "in all three dimensions", "directions": {"about": "These are r²SCAN's as relaxed, and those by extent count from form A. Directions and planes are in the conventional cell, and stand for their equivalents, which together may span more dimensions than one path does. All but the lowest had a lighter search, and so are upper bounds.", "r2SCAN_barriers_by_extent_of_travel_eV": {"in all three dimensions": 0.89}, "if_it_never_rests_on_a_host_site": {"r2SCAN_barrier_eV": 0.71, "from_a_form_whose_r2SCAN_energy_is_eV": 0.19, "which_is": "In between the sites. Nearest to the guest are 5 O at 2.05 to 2.13 Å."}}, "path": {"about": "Structures and energies here are r²SCAN's as relaxed, before the final single points, and energies count from form A. A letter stands for all of a form's copies by symmetry, and a hop may be taken either way. Up to five of the lowest forms are listed, with those on the path. Other atoms than those named may lie well off their sites.", "forms": {"A": {"r2SCAN_energy_eV": 0.0, "is": "In on a site of Ti, with a displaced Ti atom 2.9 Å from it. Nearest to the guest are 6 O at 2.01 to 2.26 Å."}, "B": {"r2SCAN_energy_eV": 0.19, "is": "In between the sites. Nearest to the guest are 5 O at 2.05 to 2.13 Å."}, "C": {"r2SCAN_energy_eV": 0.21, "is": "In on a site of Ti, with a displaced Ti atom 3.0 Å from it. Nearest to the guest are 6 O at 2.01 to 2.17 Å."}}, "hops": [{"hop": 1, "between": ["B", "B"], "largest_moves": "In by 2.3 Å", "r2SCAN_energies_along_it_eV": [0.19, 0.58, 0.89, 0.79, 0.35, 0.19], "is_the_highest": true}], "a_sequence_of_hops_that_repeats": [1], "at_the_highest_saddle": "Nearest to the guest are 6 O at 2.03 to 2.17 Å.", "r2SCAN_top_of_the_lowest_path_found_that_passes_through_A_as_relaxed_eV": 2.23}, "r2SCAN_as_relaxed_by_sites_in_the_supercell_eV": {"96": 0.85, "216": 0.89, "96, for the larger cell's form and saddle": 0.85}, "structures": {"about": "The cells are the host's r²SCAN ones. The atoms are those within 4.5 Å of the guest, in Å from it, as r²SCAN relaxed them. The saddle needn't lie beside the lowest form.", "space_group": "I4_1/amd (141)", "conventional_cell_ang": [[3.778, 0.0, 0.0], [0.0, 3.778, 0.0], [0.0, 0.0, 9.583]], "supercell_ang": [[0.0, 11.334, -9.583], [-11.334, 0.0, -9.583], [-11.334, 0.0, 9.583]], "lowest_form": ["In 0.00 0.00 0.00", "O 1.94 0.00 -0.50", "O -0.22 0.00 -2.08", "O -0.05 -2.01 0.57", "O -0.05 2.01 0.57", "O -2.11 0.00 0.26", "O -0.15 0.00 2.25", "Ti -2.03 0.00 2.09", "Ti 1.88 0.00 -2.44", "Ti -1.98 0.00 -2.56", "Ti 0.01 -2.09 2.50", "Ti 0.01 2.09 2.50", "Ti 3.71 0.00 0.04", "O 1.74 -1.89 -2.77", "O 1.74 1.89 -2.77", "Ti -0.14 -3.81 0.04", "Ti -0.14 3.81 0.04", "O -2.05 -1.75 2.77", "O -2.05 1.75 2.77", "O 1.79 -1.94 2.87", "O 1.79 1.94 2.87", "O -2.09 -1.91 -2.78", "O -2.09 1.91 -2.78", "Ti -4.09 0.00 0.02", "O 3.63 0.00 2.01", "O 3.70 -1.89 0.46", "O 3.70 1.90 0.46", "O 1.76 -3.81 -0.36", "O 1.76 3.81 -0.36", "O -0.15 -3.77 -1.92", "O -0.15 3.77 -1.92", "O -3.83 0.00 -1.81", "O 3.71 0.00 -2.07", "O -2.04 -3.74 -0.35", "O -2.04 3.75 -0.35", "O -0.19 -3.87 2.11", "O -0.19 3.87 2.11", "O -4.04 -1.90 0.51", "O -4.04 1.90 0.51", "O -3.94 0.00 2.16"], "highest_saddle": ["In 0.00 0.00 0.00", "O 0.00 1.15 -1.67", "O 0.00 -1.15 1.67", "O -1.80 -0.91 -0.79", "O 1.80 -0.91 -0.79", "O -1.80 0.91 0.79", "O 1.80 0.91 0.79", "Ti 2.15 1.07 -1.34", "Ti -2.15 -1.07 1.34", "Ti -2.15 1.07 -1.34", "Ti 2.15 -1.07 1.34", "O 0.00 -2.80 -1.58", "O 0.00 2.80 1.58", "O -2.03 -2.84 0.79", "O 2.03 -2.84 0.79", "O 2.03 2.84 -0.79", "O -2.03 2.84 -0.79", "Ti -1.90 -2.85 -1.22", "Ti 1.90 -2.85 -1.22", "Ti 1.90 2.85 1.22", "Ti -1.90 2.85 1.22", "Ti 0.00 0.98 -3.61", "Ti 0.00 -0.98 3.61", "O -1.95 0.98 -3.21", "O -1.95 -0.98 3.21", "O 1.95 0.98 -3.21", "O 1.95 -0.98 3.21", "O 0.00 -0.92 -3.96", "O 0.00 0.92 3.96", "O -3.89 0.89 -1.61", "O 3.89 0.89 -1.61", "O -3.89 -0.89 1.61", "O 3.89 -0.89 1.61"]}, "warnings_in_any_run_including_those_set_aside": {"cutoff_below_recommended": "The cutoff of 420 eV is below the recommended 500 eV.", "neb_end_point": "The last end point is at least 1.196 eV higher than another geometry on the same side of the energy maximum, so the barrier from this end point is underestimated.", "lost_moment": "An atom or the cell lost its initial magnetic moment."}, "run_times": ["a first look at one charge, with several r²SCAN relaxations side by side, in our DFT code (97 atoms): 198 s on 16 vCPUs (AMD EPYC).", "a stretch of the search, which is many r²SCAN relaxations and elastic bands, in our DFT code, 3 runs (97 to 217 atoms): 2,247 to 6,306 s each on 16 vCPUs (AMD EPYC).", "r²SCAN single point, in our DFT code, 2 runs (97 atoms): 24 s each on 16 vCPUs (AMD EPYC).", "r²SCAN single point, at the higher cutoff and on the finer mesh, in our DFT code, 3 runs (217 atoms): 180 to 212 s each on 16 vCPUs (AMD EPYC).", "relaxations in r²SCAN and then in HSE06, in our DFT code, 2 runs (97 atoms): 94 to 100 s each on 16 vCPUs (AMD EPYC).", "elastic bands in r²SCAN and then in HSE06, with their ends' relaxations, in our DFT code (97 atoms): 561 s on 16 vCPUs (AMD EPYC).", "HSE06 single point, in our DFT code (97 atoms): 67 s on 16 vCPUs (AMD EPYC).", "r²SCAN single points that test a closed shell against spin-polarised states, in our DFT code, 3 runs (97 to 217 atoms): 61 to 242 s each on 16 vCPUs (AMD EPYC)."]}